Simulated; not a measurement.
{"formula": "MnIrAsO6", "space_group": "P-31c", "property": "band gap", "method": {"name": "HSE06, without phonons or spin–orbit coupling", "program": "dft", "known_error": "In our tests on 44 magnetic insulators of 3d metals, HSE06 missed the measured gap, mostly an edge of absorption, by 0.7 eV on average, and was usually too wide."}, "notes": ["The least direct gap is taken within one spin.", "HSE06's band edges were sought on its k-mesh, at points where the ground state's bands lie at or near their edges, and where its own levels pointed to a narrower gap. So a place that symmetry doesn't fix is usually taken from those bands, and is only rough.", "HSE06 with spin–orbit coupling isn't set up here for magnets.", "Spin–orbit coupling, which is left out, may change this gap.", "An atomic sphere holds only a third to three quarters of a 4d or 5d ion's spin.", "Coordinates of k are in the reciprocal axes of the conventional cell.", "The remaining notes are on the crystal's structure and ground state.", "The magnetic orders were compared without spin–orbit coupling, which is strong on Ir, and can change which is lowest.", "r²SCAN+U can choose the wrong magnetic order, or give one to a crystal that really has none."], "caution": "Some of these results are doubtful; see the notes after them.", "values": {"band_gap_eV": 0.56, "gap_type": "indirect", "valence_top_at": "near k = (0.67, −0.33, 0.33)", "conduction_bottom_at": "M", "least_direct_gap_eV": 0.61, "least_direct_gap_at": "M", "band_gap_with_spin_orbit_eV": null, "sizes_of_the_largest_moments_within_atomic_spheres_μB": {"Mn": 4.18, "Ir": 0.79}}, "structure": {"cell": {"a": 4.996, "c": 8.939}, "sites": [["Mn", "2b", 0, 0, 0], ["Ir", "2c", "1/3", "2/3", 0.25], ["As", "2d", "2/3", "1/3", 0.25], ["O", "12i", 0.0168, 0.3658, 0.636]], "relaxed_in": "r²SCAN+U (U = 1.7 eV on Mn)", "starting_structure": "a calculated one from the Alexandria database"}, "ground_state": {"method": "r²SCAN+U", "program": "dft", "energy_above_hull_meV_per_atom": 78, "band_gap_eV": 0.0, "band_gap_with_spin_orbit_eV": 0.0, "magnetic_order": "ferrimagnetic"}, "notes_on_the_results": {"notes": ["Both edges belong to the majority spin.", "HSE06 can hold up moments and open a false gap in a compound of a 4d or 5d metal that is really a metal, as many ruthenates and molybdates are.", "The structure was relaxed as a metal's, since r²SCAN+U leaves it no gap.", "The remaining notes are on the crystal's structure and ground state.", "The crystal comes out as a metal with its U, which suits insulators: a U favours moments, and an order of charges or orbitals that would open a gap can be missed."]}, "run_times": {"this_property": ["HSE06 single point with band energies, 3 runs (18 atoms, 75 k-points, spin-polarised): from 68 s (bands at 6 k-points) to 97 s (bands at 13 k-points) on 16 vCPUs (AMD EPYC), summing to 4.2 min.", "PBEsol+U single point, 6 runs (18 atoms, 18 k-points, spin-polarised): 7 to 15 s each on 4 vCPUs (AMD EPYC), summing to 69 s.", "PBEsol+U search for the lowest filling of the orbitals (18 atoms, 18 k-points, spin-polarised, light settings): 2.6 min on 4 vCPUs (AMD EPYC).", "Together these used 83 vCPU-minutes."]}}